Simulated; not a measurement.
{"formula": "LaYO3", "space_group": "P2_1/m", "property": "lattice thermal conductivity", "of": {"temperature_K": 600}, "method": {"name": "the phonons' Boltzmann equation with three-phonon, four-phonon and isotope scattering, and wave-like tunnelling between branches, on forces from r²SCAN", "program": "The DFT code, phono3py 4.13 and FourPhonon 1.3, with our own scripts for the force constants", "known_error": "In our test of r²SCAN near 300 K on 7 crystals with such strongly damped phonons, it was typically a factor of 1.4 from the measured value, and mostly too low."}, "notes": ["The crystal is taken as perfectly ordered, and any mixing of its elements on one kind of site, as in a solid solution, would usually lower the conductivity, and greatly if their masses differ widely.", "The conductivity is a mean over directions, for the perfect lattice as it is at 0 K, whether or not that survives to this temperature.", "The force constants were fitted to the forces in 142 randomly displaced supercells, with Born charges found by perturbation theory with r²SCAN.", "The strongest bonds set the cubic forces' share, which says little of a loosely held atom.", "The carriers' medians are weighted by the heat that each mode carries, and that of the free path needn't be the product of the other two. These medians follow whichever modes still carry the heat, so more scattering can raise them.", "Branches are counted from the lowest at each wavevector.", "The phonons' mesh has 945 wavevectors, and a listed mode's share of the heat is that of all its equivalent wavevectors together. The modes nearest Γ also stand for the longer waves that the mesh misses, so their shares, and those of the lowest frequencies, depend on the mesh.", "Tunnelling between branches is in the conductivity, and is left out of the shares of the heat and of the medians.", "The grains' walls are taken to scatter every phonon. The values by axis within one grain have the bulk crystal's tunnelling.", "Wavevectors q are in the reciprocal axes of the conventional cell.", "The remaining notes are on the crystal's structure and ground state.", "The gap in r²SCAN is typically 20 to 30% too narrow, by our tests."], "caution": "Some of these results are doubtful; see the notes after them.", "values": {"conductivity_W_per_m_K": 3.0, "conductivity_by_axis_W_per_m_K": {"a": 2.2, "b": 3.6, "c": 3.0}, "principal_conductivities_W_per_m_K": [2.2, 3.1, 3.6], "isotopically_pure_conductivity_W_per_m_K": 3.0, "conductivity_in_100_nm_grains_W_per_m_K": 2.2, "conductivity_by_axis_within_one_100_nm_grain_W_per_m_K": {"a": 1.7, "b": 2.8, "c": 2.0}, "frequency_below_which_heat_is_carried_in_100_nm_grains_cm-1": {"50%": 65, "90%": 286}, "percent_of_heat_by_the_lowest_three_branches_in_100_nm_grains": 66, "lattice_thermal_diffusivity_mm2_per_s": 1.4, "isochoric_heat_capacity_MJ_per_m3_K": 2.1, "heat_carriers": {"median_free_path_nm": 25, "median_speed_km_per_s": 2.9, "median_lifetime_ps": 7.8, "percent_of_heat_capacity_that_carries_half_the_heat": 0.63}, "frequency_below_which_heat_is_carried_cm-1": {"50%": 47, "90%": 202}, "percent_of_heat_by_frequency_cm-1": {"0 to 50": 53, "50 to 100": 25, "100 to 150": 8, "150 to 200": 3, "200 to 250": 2, "250 to 300": 2, "300 to 350": 2, "over 350": 5}, "percent_of_heat_by_branch": {"1": 27, "2": 35, "3": 14, "4": 3, "5": 3, "6": 2, "7 to 30": 15}, "modes_that_carry_the_most_heat": [{"branch": 2, "at": "q = (0, 0, 1/7)", "equivalent_wavevectors": 2, "frequency_cm-1": 21, "speed_km_per_s": 3.5, "lifetime_ps": 150, "percent_of_heat": 5.8}, {"branch": 2, "at": "q = (0, 1/15, 0)", "equivalent_wavevectors": 2, "frequency_cm-1": 21, "speed_km_per_s": 3.7, "lifetime_ps": 92, "percent_of_heat": 3.9}, {"branch": 1, "at": "q = (1/9, 0, 0)", "equivalent_wavevectors": 2, "frequency_cm-1": 14, "speed_km_per_s": 3.3, "lifetime_ps": 82, "percent_of_heat": 3.2}, {"branch": 1, "at": "q = (1/9, 1/15, 0)", "equivalent_wavevectors": 4, "frequency_cm-1": 25, "speed_km_per_s": 3.2, "lifetime_ps": 55, "percent_of_heat": 3.2}, {"branch": 2, "at": "q = (1/9, 1/15, 0)", "equivalent_wavevectors": 4, "frequency_cm-1": 27, "speed_km_per_s": 3.2, "lifetime_ps": 44, "percent_of_heat": 2.6}, {"branch": 2, "at": "q = (1/9, 1/15, −1/7)", "equivalent_wavevectors": 4, "frequency_cm-1": 31, "speed_km_per_s": 3.1, "lifetime_ps": 30, "percent_of_heat": 1.6}, {"branch": 3, "at": "q = (0, 0, 1/7)", "equivalent_wavevectors": 2, "frequency_cm-1": 33, "speed_km_per_s": 5.6, "lifetime_ps": 15, "percent_of_heat": 1.4}, {"branch": 3, "at": "q = (0, 1/15, 1/7)", "equivalent_wavevectors": 4, "frequency_cm-1": 47, "speed_km_per_s": 5.5, "lifetime_ps": 8.1, "percent_of_heat": 1.3}], "heat_capacity_weighted_anharmonic_linewidth_percent_of_frequency": 4.8, "cubic_forces_at_classical_thermal_displacements_percent_of_harmonic": 20, "four_phonon_percent_of_heat_carrying_phonons_scattering": 10, "tunnelling_percent_of_conductivity": 12}, "structure": {"cell": {"a": 5.818, "b": 3.965, "c": 8.258, "beta": 100.87}, "sites": [["La", "2e", 0.2248, 0.25, 0.3928], ["Y", "2e", 0.3946, 0.25, 0.833], ["O", "2e", 0.0651, 0.25, 0.6587], ["O", "2e", 0.4341, 0.25, 0.1156], ["O", "2e", 0.5532, 0.25, 0.6183]], "relaxed_in": "r²SCAN", "starting_structure": "a calculated one from the Alexandria database"}, "ground_state": {"method": "r²SCAN", "program": "dft", "energy_above_hull_meV_per_atom": 97, "magnetic_order": "none"}, "notes_on_the_results": {"notes": ["The direction of the lowest principal value lies 11° from a.", "The conductivity would be 10% higher without four-phonon scattering, and 1% lower in the relaxation-time approximation.", "Our own correction for the longest sound waves, which phono3py's mesh samples poorly, gives 13% of the conductivity.", "Tunnelling isn't calculated again for the mean values without four-phonon scattering, with one isotope of each element and in grains, but is held at 0.36 W/(m K).", "By the fitted force constants, the lowest optical mode at Γ is 93 cm⁻¹, moving the atoms mostly along a, with 49% of its kinetic energy on Y, 33% on La and 19% on O; and the lowest mode of the waves that double the cell, at q = (0, 0, 1/2), is 30 cm⁻¹, moving the atoms mostly along a, with 60% of its kinetic energy on La, 23% on Y and 17% on O. Under 40 cm⁻¹ the fit can be off by tens of cm⁻¹, and can hide a weak instability.", "At 600 K its phonons are strongly damped. Heat then also shifts their frequencies, which is left out, and can change the value by a third or more.", "A separate calculation of its harmonic spectrum, by frozen waves, found no imaginary mode at its own wavevectors.", "The remaining notes are on the crystal's structure and ground state.", "Another structure of this formula, one from the Materials Project in space group Pnma, lies 81 meV per atom below the crystal."]}, "run_times": {"this_property": ["Drawing of randomly displaced supercells: 2 s on 4 vCPUs (AMD EPYC).", "r²SCAN single point, 112 runs: from 14 s (30 atoms, 2×2×2 k-mesh) to 31 s (50 atoms, 4 k-points) on 4 vCPUs (AMD EPYC), summing to 42 min.", "r²SCAN single point, 34 runs (50 atoms): from 9 s (6 k-points) to 20 s (2×2×2 k-mesh) on 16 vCPUs (AMD EPYC), summing to 6.6 min.", "r²SCAN DFPT permittivity and Born charges with their ground state (10 atoms, 48 k-points, further k-points of its own for the field's response): 15 s on 16 vCPUs (AMD EPYC).", "phono3py and FourPhonon, phonon Boltzmann transport with three-phonon scattering and randomly sampled four-phonon processes, after a fit of force constants to given forces (10 atoms, 945 three-phonon q-points): 4.6 min on 16 vCPUs (Intel Xeon).", "Together these used 5.8 vCPU-hours."]}}